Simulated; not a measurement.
{"formula": "TlBe2VF8", "space_group": "R-3", "property": "Bader charges", "method": {"name": "r²SCAN+U (U = 1 eV on V), with Bader's analysis of the density", "program": "our DFT code", "known_error": "In our tests on over 100 crystals, our DFT code's and VASP's mean charges of an element differed by 0.01 e in the median, and by about 0.3 e at most, in perchlorates, where our DFT code's match a calculation with all the electrons."}, "notes": ["Sites are numbered by element in the order of the structure's list, and are given only where an element's atoms differ by 0.05 e or more.", "A Bader charge is not an oxidation state: in a salt it's usually smaller, and in an alloy it also counts how the atoms share the space.", "Our own script averages the atoms' charges, and gives any maximum of the density on a bond between two like atoms of a non-metal or metalloid to those atoms.", "The values leave out spin–orbit coupling.", "The remaining notes are on the crystal's structure and ground state.", "In our tests on five chlorides and bromides, the gap in r²SCAN with a U was up to 1.5 eV too narrow. We have tested no fluoride, whose gap may be several eV too narrow.", "r²SCAN+U can choose the wrong magnetic order, or give one to a crystal that really has none."], "caution": "The crystal's structure or ground state is in some doubt; see the notes after the results.", "structure": {"cell": {"a": 4.817, "c": 24.227}, "sites": [["Tl", "3a", 0, 0, 0], ["Be", "6c", 0, 0, 0.2377], ["V", "3b", 0, 0, 0.5], ["F", "6c", 0, 0, 0.2991], ["F", "18f", 0.0138, 0.3813, 0.8806]], "relaxed_in": "r²SCAN+U (U = 1 eV on V)", "starting_structure": "a calculated one from the Alexandria database"}, "values": {"mean_charges_e": {"Tl": 0.92, "Be": 1.78, "V": 2.17, "F": -0.83}, "charges_of_unlike_sites_e": {"F1": -0.88, "F2": -0.82}, "mean_basin_volumes_Å3": {"Tl": 31.0, "Be": 1.3, "V": 7.7, "F": 14.9}}, "ground_state": {"method": "r²SCAN+U", "program": "our DFT code", "energy_above_hull_meV_per_atom": 17, "magnetic_order": "ferromagnetic", "kind_of_order_is_decided_in_this_method": false}, "notes_on_the_results": {"notes": ["The remaining notes are on the crystal's structure and ground state.", "The magnetic order is undecided, since the lowest states are too close to rank with confidence."]}, "run_times": {"this_property": ["Our DFT code, r²SCAN+U single point with Bader charges (12 atoms, 256 k-points, spin-polarised): 18 s on 16 vCPUs (Intel Xeon)."]}}